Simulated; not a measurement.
{"reaction": "TaEt3 → TaEt2 + Et", "what": "Loss of Et from triethyltantalum as a radical, in the gas", "ligands": {"Et": "ethyl"}, "about": "Each species is calculated as one uncharged molecule in vacuum, in its lowest form found, whatever its form in a real solid, liquid or vapour. Molecules are chosen to fill series, and some have never been made.", "series": ["Loss of Et from MEt3 as a radical, in the gas", "Loss of X from TaX3 as a radical, in the gas", "Loss of Et from TaEtₙ as a radical, in the gas"], "method": {"program": "The DFT code, in Gaussian basis sets, with all electrons and scalar relativity (X2C).", "structures": "Shapes, conformers and spins were searched with the learned potential OrbMol-v2. The lowest few of each spin were then relaxed in PBE0-D3(BJ), which also gave the harmonic vibrations. That used x2c-TZVPPall on C and H, and the energies' basis on other atoms.", "energies": "Single points on those structures, each with a search for lower electronic states, in x2c-TZVPPall (quadruple zeta from K on) with added diffuse functions, and with no counterpoise correction. Open shells are unrestricted, and so is a singlet where that lowers it. Each species has the spin that is lowest in ωB97M-V, which is the main method. ωB97M(2) is a double hybrid. Its second-order term can fail badly for a partly filled d shell, above all in the first row.", "CCSD(T)": "On restricted Hartree–Fock orbitals, in x2c-TZVPPall, plus MP2's change on going to x2c-QZVPPall with added diffuse functions. Hf to Hg instead have cc-pwCVTZ-PP and cc-pwCVQZ-PP, with core potentials. The valence is correlated, with any shells just under it, and the rest is frozen. It isn't extrapolated to a complete basis.", "thermal_terms": "An ideal gas at 1 bar, of rigid rotors with PBE0-D3(BJ)'s unscaled harmonic vibrations. The entropy of modes under about 100 cm⁻¹ is damped by Grimme's formula. Only one conformer counts, so entropies and free energies of floppy molecules are rough. All the methods share these terms, and the spin–orbit shift.", "charges_and_bond_orders": "Intrinsic charges and spin populations come from the DFT code's own form of intrinsic atomic orbitals, and bond orders are Wiberg–Mayer indices in similar orbitals.", "spin_orbit_coupling": "Its shift is that of self-consistent two-component PBE0, in a triple-zeta basis with spin–orbit core potentials on heavy atoms. A light degenerate radical has its first-order lowering instead, and a free F, Cl or Br atom has its hydride's shift plus that lowering (an atom's from the DFT code's built-in PBE atom)."}, "check_against_measurements": "On 30 measured transition metals' bond enthalpies (nearly all to F, Cl or methyl, and none of them to Zr or Hf), ωB97M-V is off by a mean of 18 kJ/mol (4.8%), and passes the marks that were set beforehand. Its changes between like molecules are 23% off, and 47 of the 49 clear ones have the right sign. The other methods' mean errors are PBE0-D3(BJ) 3.7%, r²SCAN-D4 6.2%, ωB97M(2) 5.3%, CCSD(T) 3.8% on 25. CCSD(T)'s leaves out 1 case with a free Cu atom or opposed spins, withheld by a rule made after this check showed that such values can be far off.", "check_of_the_search": "Of 139 random reactions that were searched again, with 2.5 times the effort and other random starts, 0 of 263 species and 2 of 32 saddles came out over 4 kJ/mol lower. The largest fall in a barrier was 41 kJ/mol (13%). The reaction enthalpies moved by a mean of 0.1 kJ/mol (0.04%). That leaves out 1 whose repeat hadn't ended.", "doubts": ["Some of these results are doubtful; see the notes after them."], "products_less_reactants": {"enthalpy_at_298_K_kJ_per_mol": {"ωB97M-V": 265.4, "PBE0-D3(BJ)": 271.9, "r²SCAN-D4": 258.4, "ωB97M(2)": 279.2, "CCSD(T)": 273.6}, "agreement": "The 5 values agree on its sign. They span 21 kJ/mol, or 8% of ωB97M-V's.", "its_parts_kJ_per_mol": {"ωB97M-V electronic energy": 277.2, "spin–orbit shift": -3.1, "PBE0-D3(BJ) zero-point energy": -10.7, "heating to 298 K": 2.0}, "PBE0-D3(BJ)_entropy_at_298_K_J_per_mol_K": 181, "ωB97M-V_Gibbs_energy_at_1_bar_kJ_per_mol": {"298 K": 211, "500 K": 173, "700 K": 135}, "D3(BJ)_dispersion's_part_of_PBE0's_value_kJ_per_mol": 12.0}, "the_broken_bond_in_PBE0-D3(BJ)": {"ligand": "Et", "distances_Å": {"Ta–C": 2.05}, "bond_order": 1.05, "relaxed_force_constant_N_per_m": 174, "ligand's_intrinsic_charge_e": -0.26, "ligand's_Bader_charge_e": -0.49, "electronic_energy_to_part_the_unrelaxed_fragments_kJ_per_mol": 343, "their_relaxation_afterwards_kJ_per_mol": {"the rest": -25, "the ligand": -35}}, "ceilings_on_the_rate": {"method": "A rough ceiling, as no path was searched: the equilibrium constant, times the rate at which the two products would rejoin if every collision of hard spheres 5 Å across did so, and at most kT/h. A barrier to rejoining, a change of spin or the need to line up makes the real rate lower, perhaps by powers of ten. It's the forward rate alone, in the high-pressure limit, so a small molecule at a reactor's pressure can be far slower, and a surface far faster. The rates aren't checked against measurements, and an error of 10 kJ/mol changes one 8-fold at 300 °C. The methods share their entropies, whose error can be tenfold too, and isn't in the spread.", "200 °C": {"log10_of_the_rate_per_s": {"ωB97M-V": -9.8, "PBE0-D3(BJ)": -10.5, "r²SCAN-D4": -9.0, "ωB97M(2)": -11.3, "CCSD(T)": -10.7}, "spread_across_methods_in_powers_of_ten": 2.3, "in_ωB97M-V": {"set_by": "the products' parting", "ΔH_kJ_per_mol": 264, "log10_of_the_prefactor_of_exp(−ΔH/RT)_per_s": 19.4}}, "300 °C": {"log10_of_the_rate_per_s": {"ωB97M-V": -4.7, "PBE0-D3(BJ)": -5.3, "r²SCAN-D4": -4.0, "ωB97M(2)": -5.9, "CCSD(T)": -5.4}, "spread_across_methods_in_powers_of_ten": 1.9, "in_ωB97M-V": {"set_by": "the products' parting", "ΔH_kJ_per_mol": 263, "log10_of_the_prefactor_of_exp(−ΔH/RT)_per_s": 19.3}}, "400 °C": {"log10_of_the_rate_per_s": {"ωB97M-V": -1.1, "PBE0-D3(BJ)": -1.6, "r²SCAN-D4": -0.5, "ωB97M(2)": -2.1, "CCSD(T)": -1.7}, "spread_across_methods_in_powers_of_ten": 1.6, "in_ωB97M-V": {"set_by": "the products' parting", "ΔH_kJ_per_mol": 262, "log10_of_the_prefactor_of_exp(−ΔH/RT)_per_s": 19.2}}}, "species": [{"species": "TaEt3", "name": "triethyltantalum", "formula": "C6H15Ta", "spin": "singlet", "spins_tried": ["singlet", "triplet"], "electronic_energies_of_other_low_spins_over_this_one_kJ_per_mol": {"triplet": {"ωB97M-V": 4.6, "PBE0-D3(BJ)": -3.7, "r²SCAN-D4": -1.9, "ωB97M(2)": 12.7}}, "starts_relaxed": {"by the learned potential": 78, "by DFT, until clearly higher": 5}, "in_PBE0-D3(BJ)": {"bonds_to_the_centre": [{"ligand": "Et", "count": 3, "distances_Å": {"Ta–C": 2.049}, "bond_order": 1.05, "relaxed_force_constant_N_per_m": 174, "ligand's_intrinsic_charge_e": -0.26}], "angles_degrees": {"C–Ta–C": [119]}, "centre's_charge_e": {"intrinsic": 0.77, "Bader": 1.48}, "dipole_moment_D": 0.51, "highest_filled_level_eV": -4.23, "orbital_gap_eV": 3.65, "zero_point_energy_kJ_per_mol": 490.7, "entropy_at_298_K_J_per_mol_K": 467, "strongest_harmonic_infrared_bands_[cm⁻¹,km/mol]": [[493, 50], [1079, 42], [1213, 39], [3038, 148], [3100, 57]], "atoms_Å": "Ta 0.000 0.000 0.000; C 1.611 1.021 -2.686; C 1.512 0.635 -1.228; H 0.979 0.385 -3.309; H 2.631 0.947 -3.072; H 1.277 2.050 -2.827; H 1.859 -0.445 -1.059; H 2.151 1.242 -0.567; C 1.117 1.086 2.903; C 0.148 0.340 2.015; H 2.145 0.974 2.552; H 1.086 0.743 3.940; H 0.886 2.152 2.900; H -0.901 0.412 2.346; H 0.374 -0.785 2.003; C -3.259 -0.385 -0.284; C -1.843 -0.383 -0.811; H -3.304 -0.778 0.734; H -3.934 -0.989 -0.897; H -3.654 0.631 -0.259; H -1.408 -1.444 -0.843; H -1.757 -0.013 -1.845"}}, {"species": "TaEt2", "name": "diethyltantalum", "formula": "C4H10Ta", "spin": "doublet", "⟨S²⟩_in_ωB97M-V": 0.759, "spins_tried": ["doublet", "quartet"], "electronic_energies_of_other_low_spins_over_this_one_kJ_per_mol": {"quartet": {"ωB97M-V": 32.2, "PBE0-D3(BJ)": 2.1, "r²SCAN-D4": 4.6, "ωB97M(2)": 27.3}}, "starts_relaxed": {"by the learned potential": 66, "by DFT, until clearly higher": 7}, "in_PBE0-D3(BJ)": {"bonds_to_the_centre": [{"ligand": "Et", "count": 2, "distances_Å": {"Ta–C": 2.02}, "bond_order": 1.05, "relaxed_force_constant_N_per_m": 191, "ligand's_intrinsic_charge_e": -0.25}], "angles_degrees": {"C–Ta–C": [143]}, "centre's_charge_e": {"intrinsic": 0.5, "Bader": 1.01}, "centre's_intrinsic_spin_population": 1.04, "dipole_moment_D": 0.59, "highest_filled_level_eV": -4.9, "orbital_gap_eV": 3.23, "zero_point_energy_kJ_per_mol": 324.2, "entropy_at_298_K_J_per_mol_K": 393, "strongest_harmonic_infrared_bands_[cm⁻¹,km/mol]": [[382, 54], [921, 44], [2670, 31], [3042, 94], [3108, 29]], "atoms_Å": "Ta 0.000 0.000 0.000; C 1.503 -3.041 -0.160; C 0.976 -1.686 -0.534; H 2.212 -2.957 0.665; H 2.010 -3.547 -0.986; H 0.688 -3.685 0.175; H 0.243 -1.720 -1.400; H 1.786 -0.983 -0.904; C -1.365 0.853 2.990; C -0.926 0.897 1.555; H -2.026 0.002 3.158; H -0.502 0.731 3.646; H -1.897 1.755 3.304; H -0.248 1.777 1.327; H -1.790 1.037 0.833"}}, {"species": "Et", "name": "ethyl radical", "formula": "C2H5", "smiles": "[CH2]C", "spin": "doublet", "⟨S²⟩_in_ωB97M-V": 0.753}], "notes_on_the_results": {"doubts": ["The methods disagree on the spin of TaEt3: the triplet is lower in PBE0-D3(BJ) and r²SCAN-D4. Every value is for the singlet."]}, "run_times": ["search over shapes, conformers and spins, with the learned potential OrbMol-v2, 3 runs (7 to 22 atoms): 14 to 399 s each on 4 vCPUs (AMD EPYC, Intel Xeon).", "PBE0-D3(BJ) relaxations and vibrations, in the DFT code, 2 runs (15 to 22 atoms): 1,414 to 1,783 s each on 8 vCPUs (AMD EPYC).", "single points in four functionals, with PBE0's charges and bond orders, in the DFT code, 4 runs (15 to 22 atoms): 317 to 892 s each on 8 vCPUs (AMD EPYC).", "PBE0-D3(BJ) relaxations and vibrations, in the DFT code (7 atoms): 20 s on 4 vCPUs (AMD EPYC).", "single points in four functionals, with PBE0's charges and bond orders, in the DFT code (7 atoms): 19 s on 4 vCPUs (AMD EPYC).", "PBE0 single points without and with spin–orbit coupling, in the DFT code (22 atoms): 32 s on 8 vCPUs (AMD EPYC).", "CCSD(T) in a triple-zeta basis, and MP2 in a quadruple-zeta one, in the DFT code (22 atoms): 595 s on 32 vCPUs (AMD EPYC).", "PBE0 single points without and with spin–orbit coupling, in the DFT code, 2 runs (7 to 15 atoms): 6 to 119 s each on 4 vCPUs (AMD EPYC).", "CCSD(T) in a triple-zeta basis, and MP2 in a quadruple-zeta one, in the DFT code (15 atoms): 1,304 s on 16 vCPUs (Intel Xeon).", "CCSD(T) in a triple-zeta basis, and MP2 in a quadruple-zeta one, in the DFT code (7 atoms): 9 s on 4 vCPUs (AMD EPYC).", "PBE0-D3(BJ) single points of the two unrelaxed fragments, in the DFT code (15 atoms): 22 s on 8 vCPUs (AMD EPYC)."]}